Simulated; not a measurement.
{"material": "amorphous Al₀.₆Ti₀.₄O₁.₇ on InGaAs₂", "family": "amorphous insulators on silicon, germanium and other cubic channels", "design": {"channel": "InGaAs2", "host": "Al", "guest": "Ti", "share": 0.4, "nitrogen": 0}, "what": "one periodic stack of amorphous Al₀.₆Ti₀.₄O₁.₇ and InGaAs₂(001), with two interfaces", "formula": "Al36Ga24In24Ti24As40O114", "method": "A stack is periodic, with two abrupt interfaces on InGaAs₂(001), and has no native oxide, interlayer, hydrogen or fixed charge. Both of the channel's faces end in Ga and In. The insulator has just enough extra anions to take the electrons of the faces' cut bonds. The channel is an unstrained, ordered cell of eight atoms, and not a random alloy. The insulator was melted and quenched between the faces by the learned potential PET-MAD, with every mass set to 25 u, under restraints that keep the channel whole, its back bonds free of anions, the anions apart and the film unpolarised. Then r²SCAN relaxed it for up to about eight steps at one k-point, with the channel's inner planes held, and lined up the two sides by the potentials at their atoms. The insulator's edges are medians over 6 cells of the glass alone, which PET-MAD quenched and r²SCAN relaxed. They are from PBE0 with 1/ε∞ of exact exchange, in one snapshot of PET-MAD's zero-point and 300 K vibrations. The channel's edges are HSE06's at r²SCAN's lattice, with the valence edge raised as spin–orbit coupling raises r²SCAN's. The code is our DFT code, but for the channel's lattice and spin–orbit shift and the glass's ε∞, which are VASP's.", "check_against_measurements": {"summary": "This method failed its check, against internal photoemission from one group on 12 channels and photoemission from seven groups on silicon. Between channels, a change in the insulator's conduction edge over the channel's valence edge was 0.68 eV off (root mean square), where 0.5 was allowed and predicting no change gives 0.70. A change of insulator was 0.69 eV off for electrons, against 0.64, and 0.87 for holes, against 0.92. Without silica, both were about twice as far off as predicting no change. Against internal photoemission, the conduction edges of insulators other than silica lay 0.5 eV too low on silicon, on average, and 0.5 eV too high on germanium. Barriers for holes were 0.7 eV too high on average, and Al₂O₃'s and HfO₂'s on silicon 0.9 to 2.3 eV too high. Nine of the alloy channels weren't compared, SiGe among them. The channel's gap, which the barrier for electrons subtracts, is unchecked, as are the density, the permittivity and the bonds.", "properties": {}}, "caveats": ["The potential feels no long-range field, and it sets where the ions near the interface end up, and so the interface's dipole. Melting eight pairs again in r²SCAN moved their mean barriers by up to 0.7 eV, and the standard errors leave that out.", "A stack has a gap if r²SCAN gives it over 0.3 eV at its one k-point. The others are averaged in, and the mean is unsound if they are the majority.", "By our own rule, a cell is partly crystallised if its cations' strongest Bragg peak is over half a perfect crystal's. Glassy ones have 0.15 to 0.4 of it, and some lie between.", "The hybrid's gaps of these glasses can miss those of real films by about 2 eV either way. Silica's is 9.9 eV against a measured 8.9 (Afanas'ev and Stesmans, 2000)."], "against_photoemission": "This very pair wasn't compared. In the check's Al₂O₃ on InGaAs₂, the insulator's conduction edge over the channel's valence edge is 0.27 eV below one group's measured value, and the barrier for holes is 1.33 eV above what follows from that group's gap of the insulator. This design may miss by another amount.", "this_stack": {"electron_barrier_ev": 1.911, "hole_barrier_ev": 3.421, "r2scan_gap_at_one_k_point_ev": 1.366}, "mean_of_all_stacks": {"electron_barrier_ev": 2.024, "hole_barrier_ev": 3.308, "percent_with_a_gap": 100.0}, "partly_crystallised": false, "strongest_bragg_peak_of_the_cations": 0.138, "mean_atom_of_the_channel_faces": {"bonds_to_insulator_anions": 2.188, "bonds_to_insulator_cations": 0.312, "bonds_along_the_face": 0.0, "share_with_under_four_bonds": 0.0}, "largest_force_left_ev_angstrom": 0.07, "quench_ps": 13.8, "structure_from_learned_potential": {"lattice_angstrom": [[11.782, 0.0, 0.0], [0.0, 11.782, 0.0], [0.0, 0.0, 32.999]], "sites_fractional": [["Ga", 0.9956, 0.0144, 0.4471], ["In", 0.2814, 0.2957, 0.4398], ["Ga", 0.9835, 0.5127, 0.4543], ["In", 0.2232, 0.7131, 0.4663], ["Ga", 0.5119, 0.0025, 0.4469], ["In", 0.726, 0.2141, 0.4383], ["Ga", 0.5022, 0.5014, 0.4395], ["In", 0.7722, 0.7841, 0.4347], ["As", 0.1143, 0.3925, 0.4014], ["As", 0.3887, 0.1283, 0.4042], ["As", 0.1229, 0.8716, 0.4117], ["As", 0.3796, 0.6394, 0.4049], ["As", 0.6163, 0.3687, 0.3985], ["As", 0.8915, 0.1283, 0.3972], ["As", 0.6146, 0.8863, 0.3966], ["As", 0.89, 0.6266, 0.4003], ["Ga", 0.0101, 0.2598, 0.3566], ["In", 0.2494, 0.9975, 0.3607], ["Ga", 0.01, 0.7558, 0.3589], ["In", 0.2568, 0.5087, 0.3573], ["Ga", 0.4981, 0.2471, 0.3557], ["In", 0.7552, 0.0051, 0.3539], ["Ga", 0.4967, 0.7495, 0.357], ["In", 0.7522, 0.5007, 0.3566], ["As", 0.1151, 0.125, 0.3124], ["As", 0.385, 0.375, 0.3124], ["As", 0.1151, 0.625, 0.3124], ["As", 0.385, 0.875, 0.3124], ["As", 0.6151, 0.125, 0.3124], ["As", 0.885, 0.375, 0.3124], ["As", 0.6151, 0.625, 0.3124], ["As", 0.885, 0.875, 0.3124], ["Ga", 0.0, 0.0, 0.2678], ["In", 0.25, 0.25, 0.2678], ["Ga", 0.0, 0.5, 0.2678], ["In", 0.25, 0.75, 0.2678], ["Ga", 0.5, 0.0, 0.2678], ["In", 0.75, 0.25, 0.2678], ["Ga", 0.5, 0.5, 0.2678], ["In", 0.75, 0.75, 0.2678], ["As", 0.1151, 0.375, 0.2231], ["As", 0.385, 0.125, 0.2231], ["As", 0.1151, 0.875, 0.2231], ["As", 0.385, 0.625, 0.2231], ["As", 0.6151, 0.375, 0.2231], ["As", 0.885, 0.125, 0.2231], ["As", 0.6151, 0.875, 0.2231], ["As", 0.885, 0.625, 0.2231], ["Ga", 0.0, 0.25, 0.1785], ["In", 0.25, 0.0, 0.1785], ["Ga", 0.0, 0.75, 0.1785], ["In", 0.25, 0.5, 0.1785], ["Ga", 0.5, 0.25, 0.1785], ["In", 0.75, 0.0, 0.1785], ["Ga", 0.5, 0.75, 0.1785], ["In", 0.75, 0.5, 0.1785], ["As", 0.1151, 0.125, 0.1339], ["As", 0.385, 0.375, 0.1339], ["As", 0.1151, 0.625, 0.1339], ["As", 0.385, 0.875, 0.1339], ["As", 0.6151, 0.125, 0.1339], ["As", 0.885, 0.375, 0.1339], ["As", 0.6151, 0.625, 0.1339], ["As", 0.885, 0.875, 0.1339], ["Ga", 0.9971, 0.0041, 0.0905], ["In", 0.257, 0.2469, 0.087], ["Ga", 0.9974, 0.5018, 0.0861], ["In", 0.2497, 0.7489, 0.0888], ["Ga", 0.5012, 0.9982, 0.0916], ["In", 0.7587, 0.2489, 0.0866], ["Ga", 0.4989, 0.4966, 0.0916], ["In", 0.7629, 0.7387, 0.0889], ["As", 0.135, 0.3861, 0.0417], ["As", 0.3798, 0.102, 0.0448], ["As", 0.098, 0.8688, 0.0482], ["As", 0.3921, 0.62, 0.047], ["As", 0.6023, 0.3712, 0.0446], ["As", 0.9025, 0.1295, 0.0408], ["As", 0.6298, 0.8828, 0.0516], ["As", 0.8594, 0.5956, 0.0393], ["Ga", 0.0478, 0.2418, 0.9987], ["In", 0.2392, 0.9606, 0.9991], ["Ga", 0.9927, 0.7227, 0.0081], ["In", 0.2492, 0.5344, 0.9936], ["Ga", 0.5076, 0.2201, 0.0035], ["In", 0.74, 0.0189, 0.0036], ["Ga", 0.5096, 0.7606, 0.0119], ["In", 0.6227, 0.5023, 0.9822], ["O", 0.1287, 0.7757, 0.5238], ["O", 0.2579, 0.6029, 0.9337], ["O", 0.7352, 0.4223, 0.524], ["O", 0.1536, 0.9547, 0.5941], ["Ti", 0.0843, 0.6418, 0.8408], ["O", 0.2593, 0.03, 0.6878], ["O", 0.6345, 0.0167, 0.7009], ["O", 0.8717, 0.4589, 0.7666], ["Ti", 0.078, 0.2596, 0.509], ["Al", 0.4118, 0.9017, 0.527], ["Al", 0.6365, 0.6514, 0.6076], ["O", 0.3559, 0.0237, 0.9442], ["Ti", 0.3004, 0.1652, 0.947], ["O", 0.7976, 0.7915, 0.684], ["Al", 0.5614, 0.1199, 0.8548], ["O", 0.4908, 0.4151, 0.5445], ["O", 0.1239, 0.6558, 0.9894], ["Ti", 0.6351, 0.8047, 0.6809], ["O", 0.9818, 0.6181, 0.5764], ["Al", 0.9669, 0.4345, 0.6584], ["Al", 0.3564, 0.2255, 0.6368], ["O", 0.4154, 0.0882, 0.8403], ["Al", 0.6458, 0.923, 0.5805], ["Ti", 0.6304, 0.6953, 0.7795], ["O", 0.7235, 0.7818, 0.8109], ["Al", 0.3456, 0.666, 0.5855], ["Al", 0.3599, 0.1395, 0.7105], ["O", 0.1097, 0.1776, 0.5572], ["O", 0.2019, 0.8917, 0.7557], ["O", 0.6598, 0.6157, 0.5559], ["O", 0.7063, 0.7963, 0.5998], ["Al", 0.7713, 0.6956, 0.8533], ["Ti", 0.4563, 0.9299, 0.8213], ["O", 0.2219, 0.8454, 0.9416], ["O", 0.662, 0.2158, 0.5625], ["Al", 0.7299, 0.1583, 0.6082], ["Al", 0.782, 0.1257, 0.7944], ["Al", 0.4549, 0.4649, 0.5958], ["O", 0.9011, 0.7942, 0.5473], ["Al", 0.5472, 0.0222, 0.656], ["O", 0.3108, 0.6795, 0.7672], ["O", 0.5683, 0.2018, 0.8979], ["Ti", 0.3818, 0.6818, 0.816], ["O", 0.7711, 0.9107, 0.9572], ["Ti", 0.1721, 0.7155, 0.7469], ["Al", 0.6299, 0.3695, 0.557], ["O", 0.319, 0.5215, 0.5713], ["O", 0.5083, 0.5877, 0.7927], ["Al", 0.2143, 0.324, 0.8754], ["O", 0.8636, 0.3672, 0.629], ["O", 0.248, 0.604, 0.8422], ["O", 0.171, 0.151, 0.9801], ["O", 0.8798, 0.5936, 0.498], ["O", 0.7412, 0.9853, 0.5411], ["O", 0.5095, 0.785, 0.8093], ["O", 0.3355, 0.4067, 0.8857], ["O", 0.4928, 0.2016, 0.7291], ["Ti", 0.574, 0.2538, 0.769], ["O", 0.6038, 0.8102, 0.7366], ["Ti", 0.055, 0.1638, 0.82], ["Al", 0.3176, 0.5558, 0.8881], ["Ti", 0.9936, 0.2462, 0.6001], ["O", 0.118, 0.0251, 0.8179], ["Al", 0.6791, 0.2228, 0.9337], ["Ti", 0.7163, 0.5999, 0.5077], ["O", 0.9989, 0.1882, 0.8718], ["O", 0.4178, 0.2719, 0.9591], ["O", 0.4107, 0.3962, 0.4668], ["Ti", 0.1148, 0.252, 0.6849], ["O", 0.4899, 0.5131, 0.9335], ["O", 0.6307, 0.404, 0.7726], ["Al", 0.8543, 0.3413, 0.5137], ["O", 0.9272, 0.1783, 0.7926], ["O", 0.2164, 0.3359, 0.503], ["Ti", 0.8804, 0.8641, 0.9251], ["Al", 0.2124, 0.0718, 0.5654], ["O", 0.4845, 0.9844, 0.7721], ["O", 0.1714, 0.7267, 0.6924], ["O", 0.5263, 0.8763, 0.6521], ["Al", 0.3691, 0.8731, 0.9395], ["O", 0.3152, 0.8549, 0.8298], ["O", 0.9554, 0.9885, 0.9131], ["O", 0.6371, 0.1516, 0.979], ["O", 0.588, 0.6754, 0.9723], ["O", 0.0266, 0.3765, 0.7062], ["O", 0.9856, 0.9158, 0.7312], ["O", 0.9662, 0.3135, 0.9596], ["O", 0.6171, 0.0988, 0.4743], ["Ti", 0.8914, 0.4913, 0.8267], ["Al", 0.7753, 0.6158, 0.6826], ["O", 0.9088, 0.64, 0.8441], ["Ti", 0.3297, 0.1886, 0.8074], ["Ti", 0.5397, 0.6723, 0.9138], ["O", 0.7311, 0.1939, 0.7453], ["O", 0.7971, 0.2091, 0.4975], ["Al", 0.7216, 0.3755, 0.6467], ["O", 0.8738, 0.1542, 0.5977], ["Al", 0.1807, 0.8922, 0.8094], ["Ti", 0.5013, 0.3723, 0.9082], ["O", 0.9586, 0.3689, 0.4763], ["O", 0.9818, 0.773, 0.954], ["O", 0.9646, 0.3187, 0.5489], ["Al", 0.8147, 0.8755, 0.515], ["O", 0.8821, 0.9205, 0.4701], ["O", 0.6522, 0.0346, 0.6171], ["Al", 0.1415, 0.7183, 0.9394], ["O", 0.705, 0.224, 0.6564], ["O", 0.8135, 0.196, 0.9154], ["Ti", 0.0009, 0.6738, 0.5265], ["O", 0.6741, 0.6603, 0.8919], ["O", 0.2964, 0.1286, 0.76], ["O", 0.5585, 0.4097, 0.8608], ["O", 0.6421, 0.1788, 0.8142], ["O", 0.7207, 0.622, 0.7376], ["Al", 0.6156, 0.957, 0.7504], ["O", 0.1915, 0.2629, 0.8248], ["O", 0.4072, 0.3489, 0.6208], ["O", 0.321, 0.5835, 0.4949], ["O", 0.2797, 0.1243, 0.6086], ["O", 0.0901, 0.93, 0.6675], ["Al", 0.7426, 0.1281, 0.698], ["O", 0.6436, 0.3665, 0.9407], ["O", 0.4335, 0.9008, 0.4754], ["O", 0.8626, 0.4055, 0.8711], ["O", 0.04, 0.4892, 0.8235], ["O", 0.0876, 0.1459, 0.7239], ["O", 0.1045, 0.7636, 0.8055], ["O", 0.9758, 0.7826, 0.6357], ["Ti", 0.1312, 0.9923, 0.7225], ["Al", 0.1789, 0.0357, 0.6406], ["Ti", 0.9576, 0.3221, 0.9055], ["O", 0.0933, 0.3835, 0.8956], ["O", 0.7255, 0.4562, 0.6908], ["O", 0.0639, 0.1366, 0.477], ["O", 0.4808, 0.6176, 0.6052], ["Al", 0.2127, 0.8429, 0.5619], ["O", 0.6194, 0.5678, 0.4674], ["Al", 0.1272, 0.7852, 0.6472], ["O", 0.7892, 0.6108, 0.6258], ["Ti", 0.3406, 0.4543, 0.5178], ["O", 0.6269, 0.4215, 0.6079], ["O", 0.4773, 0.813, 0.9119], ["Al", 0.5918, 0.4844, 0.8181], ["O", 0.4448, 0.124, 0.6615], ["O", 0.0896, 0.6956, 0.8896], ["O", 0.0764, 0.1508, 0.6422], ["O", 0.4402, 0.2879, 0.7996], ["O", 0.5207, 0.9439, 0.5568], ["O", 0.8119, 0.0539, 0.8447], ["Al", 0.6947, 0.1188, 0.5204], ["O", 0.5952, 0.9708, 0.8503], ["O", 0.8508, 0.0375, 0.6793], ["O", 0.0752, 0.3571, 0.6332], ["O", 0.3955, 0.8468, 0.9912], ["O", 0.2729, 0.2504, 0.6832], ["Ti", 0.8766, 0.7191, 0.6004], ["O", 0.6247, 0.6617, 0.6644], ["O", 0.3508, 0.7761, 0.5489], ["O", 0.2208, 0.7432, 0.6071], ["O", 0.0855, 0.5919, 0.752], ["Ti", 0.9196, 0.9034, 0.6838], ["Al", 0.7359, 0.4725, 0.7441], ["Al", 0.7373, 0.9238, 0.8348], ["O", 0.0867, 0.6014, 0.4815], ["O", 0.4399, 0.6277, 0.8695], ["Al", 0.8867, 0.0953, 0.8876], ["O", 0.7261, 0.7668, 0.4954], ["O", 0.2541, 0.1975, 0.8986], ["O", 0.9232, 0.5567, 0.6879], ["O", 0.733, 0.9844, 0.7808], ["Al", 0.9861, 0.4991, 0.7346], ["O", 0.7162, 0.5692, 0.8185], ["O", 0.2786, 0.9746, 0.534], ["O", 0.8094, 0.8355, 0.8741]]}, "structure_after_r2scan": {"lattice_angstrom": [[11.782, 0.0, 0.0], [0.0, 11.782, 0.0], [0.0, 0.0, 32.999]], "sites_fractional": [["Ga", 0.9914, 0.0117, 0.4476], ["In", 0.2837, 0.2878, 0.4422], ["Ga", 0.0054, 0.4946, 0.4468], ["In", 0.2152, 0.7125, 0.4672], ["Ga", 0.5119, 0.9977, 0.4475], ["In", 0.7218, 0.2125, 0.4386], ["Ga", 0.4971, 0.5009, 0.44], ["In", 0.7719, 0.7791, 0.4369], ["As", 0.1233, 0.3812, 0.3993], ["As", 0.3897, 0.125, 0.4046], ["As", 0.1188, 0.8688, 0.4122], ["As", 0.3763, 0.6421, 0.406], ["As", 0.6133, 0.3685, 0.3992], ["As", 0.888, 0.1273, 0.398], ["As", 0.615, 0.8805, 0.3978], ["As", 0.8903, 0.6225, 0.4019], ["Ga", 0.0052, 0.2554, 0.3558], ["In", 0.2473, 0.9951, 0.3613], ["Ga", 0.0067, 0.7533, 0.359], ["In", 0.2595, 0.5118, 0.3569], ["Ga", 0.4975, 0.2465, 0.3557], ["In", 0.7527, 0.0021, 0.3544], ["Ga", 0.4958, 0.748, 0.3571], ["In", 0.7508, 0.4999, 0.3572], ["As", 0.1151, 0.125, 0.3124], ["As", 0.385, 0.375, 0.3124], ["As", 0.1151, 0.625, 0.3124], ["As", 0.385, 0.875, 0.3124], ["As", 0.6151, 0.125, 0.3124], ["As", 0.885, 0.375, 0.3124], ["As", 0.6151, 0.625, 0.3124], ["As", 0.885, 0.875, 0.3124], ["Ga", 0.0, 0.0, 0.2678], ["In", 0.25, 0.25, 0.2678], ["Ga", 0.0, 0.5, 0.2678], ["In", 0.25, 0.75, 0.2678], ["Ga", 0.5, 0.0, 0.2678], ["In", 0.75, 0.25, 0.2678], ["Ga", 0.5, 0.5, 0.2678], ["In", 0.75, 0.75, 0.2678], ["As", 0.1151, 0.375, 0.2231], ["As", 0.385, 0.125, 0.2231], ["As", 0.1151, 0.875, 0.2231], ["As", 0.385, 0.625, 0.2231], ["As", 0.6151, 0.375, 0.2231], ["As", 0.885, 0.125, 0.2231], ["As", 0.6151, 0.875, 0.2231], ["As", 0.885, 0.625, 0.2231], ["Ga", 0.0, 0.25, 0.1785], ["In", 0.25, 0.0, 0.1785], ["Ga", 0.0, 0.75, 0.1785], ["In", 0.25, 0.5, 0.1785], ["Ga", 0.5, 0.25, 0.1785], ["In", 0.75, 0.0, 0.1785], ["Ga", 0.5, 0.75, 0.1785], ["In", 0.75, 0.5, 0.1785], ["As", 0.1151, 0.125, 0.1339], ["As", 0.385, 0.375, 0.1339], ["As", 0.1151, 0.625, 0.1339], ["As", 0.385, 0.875, 0.1339], ["As", 0.6151, 0.125, 0.1339], ["As", 0.885, 0.375, 0.1339], ["As", 0.6151, 0.625, 0.1339], ["As", 0.885, 0.875, 0.1339], ["Ga", 0.995, 0.0054, 0.09], ["In", 0.2532, 0.2498, 0.0872], ["Ga", 0.9949, 0.5029, 0.086], ["In", 0.2467, 0.751, 0.0889], ["Ga", 0.4996, 0.9992, 0.0911], ["In", 0.756, 0.2507, 0.0862], ["Ga", 0.4976, 0.4974, 0.091], ["In", 0.7603, 0.7398, 0.0886], ["As", 0.1302, 0.3874, 0.0416], ["As", 0.374, 0.1025, 0.0451], ["As", 0.0931, 0.8678, 0.0478], ["As", 0.3866, 0.62, 0.047], ["As", 0.5976, 0.3692, 0.044], ["As", 0.8969, 0.1292, 0.0403], ["As", 0.6256, 0.8818, 0.0505], ["As", 0.8535, 0.5932, 0.0393], ["Ga", 0.0387, 0.245, 0.999], ["In", 0.2397, 0.9584, 0.0006], ["Ga", 0.9869, 0.7201, 0.0082], ["In", 0.2447, 0.5335, 0.9931], ["Ga", 0.4993, 0.2187, 0.0027], ["In", 0.7343, 0.0185, 0.0024], ["Ga", 0.5035, 0.7593, 0.0114], ["In", 0.6152, 0.4998, 0.9812], ["O", 0.1224, 0.7715, 0.5234], ["O", 0.2505, 0.6009, 0.933], ["O", 0.7293, 0.4218, 0.5242], ["O", 0.1456, 0.9514, 0.5937], ["Ti", 0.0746, 0.638, 0.8403], ["O", 0.2509, 0.0241, 0.6876], ["O", 0.6264, 0.0146, 0.7005], ["O", 0.8631, 0.4534, 0.7673], ["Ti", 0.0711, 0.2576, 0.509], ["Al", 0.4056, 0.8989, 0.5274], ["Al", 0.6277, 0.6485, 0.6084], ["O", 0.3434, 0.0213, 0.9453], ["Ti", 0.2904, 0.1647, 0.9455], ["O", 0.7902, 0.7843, 0.6847], ["Al", 0.5536, 0.1147, 0.8537], ["O", 0.4842, 0.4112, 0.5452], ["O", 0.1165, 0.6513, 0.9891], ["Ti", 0.6267, 0.7996, 0.6796], ["O", 0.9771, 0.6122, 0.5772], ["Al", 0.9615, 0.4302, 0.6591], ["Al", 0.3482, 0.2216, 0.6366], ["O", 0.4084, 0.0814, 0.8395], ["Al", 0.6394, 0.92, 0.5804], ["Ti", 0.622, 0.6901, 0.7786], ["O", 0.7158, 0.7784, 0.8093], ["Al", 0.3381, 0.6626, 0.586], ["Al", 0.3508, 0.1341, 0.7103], ["O", 0.1011, 0.1751, 0.5577], ["O", 0.1938, 0.8894, 0.7561], ["O", 0.6512, 0.6137, 0.5572], ["O", 0.6939, 0.794, 0.6022], ["Al", 0.7607, 0.692, 0.852], ["Ti", 0.4496, 0.9243, 0.8202], ["O", 0.2129, 0.8404, 0.9419], ["O", 0.6564, 0.213, 0.5626], ["Al", 0.7234, 0.154, 0.6078], ["Al", 0.7752, 0.1222, 0.7936], ["Al", 0.4472, 0.4609, 0.5961], ["O", 0.8969, 0.792, 0.5495], ["Al", 0.5389, 0.0184, 0.6556], ["O", 0.2974, 0.6765, 0.7667], ["O", 0.5595, 0.1969, 0.8969], ["Ti", 0.3731, 0.6773, 0.815], ["O", 0.7633, 0.9098, 0.9556], ["Ti", 0.1586, 0.7138, 0.7479], ["Al", 0.6243, 0.3675, 0.5569], ["O", 0.3118, 0.5184, 0.5716], ["O", 0.4972, 0.5825, 0.791], ["Al", 0.205, 0.3206, 0.8747], ["O", 0.8582, 0.3624, 0.6301], ["O", 0.2378, 0.6005, 0.8413], ["O", 0.163, 0.1614, 0.9783], ["O", 0.8686, 0.6006, 0.5021], ["O", 0.7374, 0.9837, 0.5424], ["O", 0.5019, 0.7789, 0.8084], ["O", 0.3256, 0.4045, 0.8848], ["O", 0.4829, 0.1984, 0.7287], ["Ti", 0.5665, 0.2484, 0.7681], ["O", 0.5986, 0.8055, 0.7356], ["Ti", 0.0471, 0.1608, 0.8202], ["Al", 0.3077, 0.5533, 0.8871], ["Ti", 0.9863, 0.2441, 0.5998], ["O", 0.1128, 0.0233, 0.8189], ["Al", 0.6698, 0.2191, 0.9326], ["Ti", 0.7079, 0.6017, 0.5087], ["O", 0.9906, 0.1848, 0.8719], ["O", 0.4083, 0.2701, 0.9584], ["O", 0.4083, 0.3941, 0.4681], ["Ti", 0.1068, 0.2472, 0.6849], ["O", 0.4811, 0.5102, 0.9327], ["O", 0.6223, 0.3991, 0.7726], ["Al", 0.85, 0.344, 0.5131], ["O", 0.9195, 0.1764, 0.7924], ["O", 0.2116, 0.3316, 0.5033], ["Ti", 0.8725, 0.8598, 0.9242], ["Al", 0.2037, 0.0688, 0.5649], ["O", 0.4787, 0.9785, 0.7711], ["O", 0.1578, 0.7229, 0.6934], ["O", 0.5146, 0.8729, 0.6535], ["Al", 0.3584, 0.8702, 0.9391], ["O", 0.3083, 0.8494, 0.8293], ["O", 0.9487, 0.9837, 0.9122], ["O", 0.6287, 0.1496, 0.9785], ["O", 0.5781, 0.6726, 0.9713], ["O", 0.0215, 0.3733, 0.707], ["O", 0.9791, 0.9042, 0.7306], ["O", 0.9512, 0.3149, 0.9606], ["O", 0.6154, 0.0961, 0.4749], ["Ti", 0.8839, 0.4864, 0.8273], ["Al", 0.7683, 0.6114, 0.6829], ["O", 0.8985, 0.636, 0.8426], ["Ti", 0.3208, 0.1838, 0.8079], ["Ti", 0.53, 0.6704, 0.9132], ["O", 0.7235, 0.1902, 0.7449], ["O", 0.7948, 0.2096, 0.4979], ["Al", 0.7152, 0.3712, 0.6466], ["O", 0.8676, 0.1503, 0.5979], ["Al", 0.1737, 0.8899, 0.8097], ["Ti", 0.4915, 0.3694, 0.9074], ["O", 0.9585, 0.3687, 0.477], ["O", 0.9732, 0.7701, 0.9542], ["O", 0.9581, 0.3183, 0.5492], ["Al", 0.8122, 0.8734, 0.5166], ["O", 0.8803, 0.9171, 0.4717], ["O", 0.6453, 0.0307, 0.6175], ["Al", 0.1321, 0.7146, 0.9392], ["O", 0.6992, 0.2196, 0.6562], ["O", 0.8052, 0.1892, 0.9155], ["Ti", 0.9933, 0.6659, 0.5259], ["O", 0.665, 0.6582, 0.8915], ["O", 0.2898, 0.1245, 0.7604], ["O", 0.5481, 0.4062, 0.8598], ["O", 0.6348, 0.1743, 0.8135], ["O", 0.7135, 0.6156, 0.7377], ["Al", 0.6099, 0.9518, 0.7493], ["O", 0.1809, 0.2611, 0.824], ["O", 0.3994, 0.3464, 0.6221], ["O", 0.3133, 0.5813, 0.4952], ["O", 0.2708, 0.1212, 0.6084], ["O", 0.082, 0.9259, 0.6669], ["Al", 0.7353, 0.1237, 0.6975], ["O", 0.6332, 0.3626, 0.9399], ["O", 0.4296, 0.8993, 0.4761], ["O", 0.8544, 0.4033, 0.8724], ["O", 0.0325, 0.4828, 0.8259], ["O", 0.0794, 0.1389, 0.7238], ["O", 0.0941, 0.764, 0.8064], ["O", 0.9683, 0.7759, 0.6366], ["Ti", 0.122, 0.9862, 0.7218], ["Al", 0.1707, 0.0319, 0.6401], ["Ti", 0.9484, 0.3182, 0.9064], ["O", 0.0863, 0.3762, 0.8977], ["O", 0.7188, 0.4504, 0.6909], ["O", 0.0597, 0.1342, 0.4777], ["O", 0.4726, 0.6135, 0.6063], ["Al", 0.2055, 0.8396, 0.5616], ["O", 0.6125, 0.5696, 0.4681], ["Al", 0.1189, 0.7804, 0.6474], ["O", 0.7808, 0.6062, 0.6262], ["Ti", 0.3343, 0.4525, 0.5178], ["O", 0.6208, 0.417, 0.608], ["O", 0.4663, 0.8104, 0.9111], ["Al", 0.5805, 0.4803, 0.817], ["O", 0.4358, 0.1192, 0.6614], ["O", 0.0778, 0.6871, 0.8897], ["O", 0.0688, 0.1473, 0.6425], ["O", 0.4327, 0.2809, 0.7997], ["O", 0.5131, 0.9416, 0.5578], ["O", 0.8056, 0.0497, 0.8438], ["Al", 0.6934, 0.1175, 0.5205], ["O", 0.5889, 0.9657, 0.849], ["O", 0.8436, 0.0306, 0.6803], ["O", 0.069, 0.3529, 0.6337], ["O", 0.3894, 0.8459, 0.9909], ["O", 0.2643, 0.2449, 0.6833], ["Ti", 0.8725, 0.7103, 0.6001], ["O", 0.6164, 0.6554, 0.6653], ["O", 0.3443, 0.7735, 0.5498], ["O", 0.2135, 0.7397, 0.6077], ["O", 0.0706, 0.591, 0.7554], ["Ti", 0.9112, 0.8954, 0.6832], ["Al", 0.728, 0.4662, 0.744], ["Al", 0.7317, 0.9196, 0.8332], ["O", 0.0791, 0.5952, 0.4807], ["O", 0.4297, 0.6252, 0.8684], ["Al", 0.8788, 0.0906, 0.887], ["O", 0.7188, 0.7686, 0.4973], ["O", 0.2513, 0.1929, 0.8955], ["O", 0.9162, 0.5518, 0.6886], ["O", 0.7271, 0.9808, 0.7796], ["Al", 0.9775, 0.495, 0.7354], ["O", 0.7031, 0.5675, 0.8185], ["O", 0.272, 0.9714, 0.5341], ["O", 0.8017, 0.8315, 0.8728]]}, "definitions": "The barrier for holes is the channel's valence edge less the insulator's, and that for electrons is the insulator's conduction edge less the channel's. By our own rule, the glass's valence edge passes over one filled level for every 20 anions, which in oxides usually puts it 0.2 to 0.7 eV under the highest, and with nitrogen can put it further. Its conduction edge passes over up to as many empty levels that are spread over fewer than ten atoms.", "run_times": ["r²SCAN and HSE06 on the channel's crystal in our DFT code (8 atoms): 279 s on 16 vCPUs (AMD EPYC).", "melt, quench and vibrations of the glass with PET-MAD, 6 runs (116 atoms): 2,642 to 3,675 s each on 4 vCPUs (AMD EPYC).", "r²SCAN relaxation of the glass in our DFT code, 6 runs (116 atoms): 158 to 396 s each on 16 vCPUs (AMD EPYC, Intel Xeon).", "levels of the glass in our DFT code, once with HSE06 and twice with dielectric-dependent PBE0, 6 runs (116 atoms): 231 to 496 s each on 16 vCPUs (AMD EPYC, Intel Xeon).", "melt and quench of the insulator on the channel with PET-MAD, 10 runs (262 atoms): 639 to 1,589 s each on 16 vCPUs (AMD EPYC, Intel Xeon).", "r²SCAN relaxation of the stack in our DFT code, 10 runs (262 atoms): 329 to 545 s each on 16 vCPUs (AMD EPYC)."]}